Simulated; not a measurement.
{"formula": "Hf3ZrO8", "space_group": "I-42m", "property": "point defect", "of": {"defect": "Hf on Zr's site"}, "method": {"name": "r²SCAN supercell at one k-point, searched from several starting structures in PBEsol, corrected for its size, and set against HSE06's band edges", "program": "VASP 6.6.1, with our DFT code for the band edges and the permittivity, and pydefect 0.10.1 for the correction", "known_error": "This sort of defect wasn't checked systematically, but donors' levels deeper than 0.1 eV were 0.4 eV from measured ones on average, and anion vacancies' 0.6 eV; formation energies were 0.5 eV off for Schottky and Frenkel pairs, nearly all in halides, and a like calculation of neutral oxygen vacancies was 0.8 eV off."}, "notes": ["Charges from +2 to −2 were calculated, in a supercell of 60 atoms whose images lie 9.6 Å apart. There, at one mean-value k-point, away from Γ, VASP relaxed 18 defect structures with PBEsol, and then, with r²SCAN, the best at each charge that the defect held. A relaxation stops, often at its first step in the second functional, once it is predicted to gain under 4 meV more in the first or 8 meV in the second, and that gain is counted. One that runs out of steps may have up to 50 meV left. The size correction (after Kumagai and Oba) uses a static permittivity of 17 to 129 by axis.", "An electron that might trap itself beside it wasn't sought. This Hf has no valence electron left to give once the defect's charge is 0, so at +2 the further holes are on the host's atoms, some of which may have formed a new bond. Only the nearest neighbours are listed, so longer bonds may be left out.", "The remaining notes are on the crystal's structure and ground state.", "The gap in r²SCAN is typically 20 to 30% too narrow, by our tests."], "caution": "Some of these results are doubtful; see the notes after them.", "values": {"stable_charges": null, "transition_levels": null, "formation_energy_with_fermi_level_at_valence_band_top_eV": null, "formation_energy_with_fermi_level_in_mid_gap_eV": null}, "structure": {"cell": {"a": 5.067, "c": 10.419}, "sites": [["Hf", "2a", 0, 0, 0], ["Hf", "4d", 0, 0.5, 0.25], ["Zr", "2b", 0, 0, 0.5], ["O", "8i", 0.2487, 0.2487, 0.0985], ["O", "8i", 0.2498, 0.2498, 0.3478]], "relaxed_in": "r²SCAN", "starting_structure": "an ordered model of a disordered alloy, made by putting other elements into a structure from the Materials Project or the Crystallography Open Database and relaxing it with the learned potential PET-OMat"}, "ground_state": {"method": "r²SCAN", "program": "our DFT code", "energy_above_hull_meV_per_atom": 43, "magnetic_order": "none"}, "notes_on_the_results": {"notes": ["The band edges are HSE06's, by our DFT code, 6.2 eV apart. Aligned by the mean electrostatic potential, HSE06's valence-band top lies 0.68 eV below r²SCAN's, and its conduction-band bottom 0.45 eV above r²SCAN's, whose gap is 5.02 eV with the supercell's settings. These values leave out spin–orbit coupling, which hardly changes the ground state's gap. Unless it is said below, a deep level stays put while those edges move, so its depth changes by that edge's shift.", "The defect's levels aren't settled, since at a charge of −2 the whole cell rearranged. Started from the same rearrangement, the perfect supercell gains nothing that matters in PBEsol, so the rearrangement is the defect's own, and reaches too far for this cell.", "The study goes on without counting those runs of the defect, so none of the numbers below is settled. That leaves no calculated state at a charge of −2, though one there may be stable. It may lie far lower, so any formation energy below may be far too high, and any charge beyond those that were calculated is a guess. As the Fermi level rises through the gap, the defect's charge goes from +2 to 0. (+2/0) lies 1.25 eV above the valence-band top and 4.91 eV below the conduction-band bottom. It takes more than one electron at once (negative U), and there the charge +1 lies 0.54 eV higher.", "At a charge of 0, it has 8 O at 2.06 to 2.39 Å, where Zr had 8 O at 2.07 to 2.39 Å. At a charge of +2, it has 7 O at 2.00 to 2.26 Å, where Zr had 8 O at 2.07 to 2.39 Å (of which 1 O is now 2.64 Å away), and lies 0.3 Å off the site, and one O atom has moved 1.2 Å off its site.", "Formation energy, not settled: −0.12 eV with the Fermi level in mid-gap (−2.62 eV at the valence-band top and −0.12 eV at the conduction-band bottom), under the conditions of growth that favour the defect most, with chemical potentials, counted from the elements at 0 K, of −9.21 eV for Hf and −9.03 eV for Zr, in equilibrium with solid HfO₂ from the Materials Project. Where the energy is below zero, the defect would form until it had moved the Fermi level. These energies put the crystal 43 meV per atom above its competing phases of other formulas, so it is taken as level with them, which narrows the chemical potentials' range or fixes them.", "At a charge of −2 at least one starting structure didn't settle, or rearranged the whole cell, and is left out. Where Hf has a partly filled d or f shell, its levels are less sure, since r²SCAN misplaces such a shell.", "These further numbers aren't settled. A state at a charge of −2 isn't counted, since the whole cell rearranged. If it is counted, then by r²SCAN's own states, at +2, +1, 0 and −2, (0/−2) lies 0.84 eV below the conduction-band bottom."]}, "run_times": {"this_property": ["Our DFT code, HSE06 single point with band energies (12 atoms, 75 k-points, bands at 6 k-points): 74 s on 16 vCPUs (AMD EPYC).", "Our DFT code, r²SCAN single point with band energies (12 atoms, 147 k-points, bands at 4 k-points): 9 s on 4 vCPUs (AMD EPYC).", "Our DFT code, r²SCAN DFPT Γ-point phonons, permittivity and Born charges with their ground state (12 atoms, 75 k-points, further k-points of its own for the field's response): 20 s on 16 vCPUs (AMD EPYC).", "pydefect, finite-size charge corrections, 24 runs: 2 to 3 s each on 4 vCPUs, summing to 59 s.", "Its runs, timed or not, include those on the perfect crystal, and any on an element, but not those behind its hull of competing phases."]}}